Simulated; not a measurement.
{"formula": "Ba4Sr3Ca2", "space_group": "C2/m", "property": "relaxed structure and formation energy", "method": {"name": "r²SCAN", "program": "dft", "known_error": "On alloys and other crystals with few anions or none in our tests, it missed measured formation enthalpies by 0.05 eV per atom and volumes by 1.5% on average. Its competing phases and elements may have used any of our builds. Put on one zero, their energies agreed within 0.13 meV per atom in nine of ten, but about one magnetic run in fifty ended in another state."}, "notes": ["A learned potential took the relaxation's first steps, and DFT finished it. No distortion of lower symmetry was looked for, except any that an order of spins or orbitals brings, so the crystal may be unstable against one.", "The hull is built from a list of measured and predicted phases of these elements, in the same method. Most of those were relaxed by a learned potential and then loosely by DFT, which in a few left the potential's cell as it was.", "The states at the Fermi level are averaged over about 0.1 eV.", "A label such as Ba1 counts that element's sites, in the structure's order.", "The formation energy is relative to bcc Ba, fcc Sr (ferromagnetic in r²SCAN, unlike the real metal; the moments lower that metal by about 8 meV per Sr atom) and fcc Ca."], "caution": "Some of these results are doubtful; see the notes after them.", "values": {"formation_energy_eV_per_atom": -0.004, "energy_above_hull_meV_per_atom": 12, "cohesive_energy_eV_per_atom": 1.97, "band_gap_eV": 0.0, "states_at_fermi_level_per_eV_per_atom": 0.61, "unenhanced_sommerfeld_coefficient_mJ_per_K2_per_mol_of_atoms": 1.45, "density_g_per_cm3": 2.85, "volume_Å3_per_atom": 57.73, "magnetic_order": "ferrimagnetic", "kind_of_order_is_decided_in_this_method": false, "net_moment_μB_per_formula_unit": 0.43, "dimensions_of_bonding": 3, "is_polar": false, "nearest_neighbours_Å": {"Ba–Ca": 4.18, "Sr–Ca": 4.19, "Sr–Sr": 4.24, "Ba–Sr": 4.31}, "neighbours": {"Ba1": "3 Ca (1 at 4.18 and 2 at 4.24 Å), 2 Sr at 4.33 Å and 7 Ba (3 at 4.39, 2 at 4.42 and 2 at 4.51 Å) [anticuboctahedron]", "Ba2": "6 Sr (4 at 4.31 and 2 at 4.36 Å), 5 Ba (3 at 4.39 and 2 at 4.42 Å) and 1 Ca at 4.43 Å [anticuboctahedron]", "Sr1": "4 Sr (2 at 4.24 and 2 at 4.39 Å), 4 Ba at 4.31 Å and 4 Ca at 4.38 Å [cuboctahedron]", "Sr2": "2 Ca at 4.19 Å, 4 Sr (1 at 4.24, 2 at 4.39 and 1 at 4.49 Å) and 6 Ba (2 at 4.31, 2 at 4.33 and 2 at 4.36 Å) [anticuboctahedron]", "Ca": "4 Ba (1 at 4.18, 2 at 4.24 and 1 at 4.43 Å), 4 Sr (2 at 4.19 and 2 at 4.38 Å) and 4 Ca (2 at 4.31 and 2 at 4.39 Å) [cuboctahedron]"}, "lowest_mixture_of_other_formulas": [{"formula": "Ba13Sr2", "space_group": "P-1", "share_of_atoms": 0.513, "formation_energy_eV_per_atom": -0.022, "structure_is_from": "Alexandria"}, {"formula": "Sr2Ca", "space_group": "P-3m1", "share_of_atoms": 0.397, "formation_energy_eV_per_atom": -0.01, "structure_is_from": "our own calculations"}, {"formula": "Ca", "share_of_atoms": 0.09}], "energy_above_that_mixture_meV_per_atom": 12}, "structure": {"cell": {"a": 22.549, "b": 4.39, "c": 10.813, "beta": 103.86}, "sites": [["Ba", "4i", 0.2581, 0, 0.3224], ["Ba", "4i", 0.4102, 0, 0.6637], ["Sr", "2a", 0, 0, 0], ["Sr", "4i", 0.0761, 0, 0.6773], ["Ca", "4i", 0.3326, 0, 0.0038]], "relaxed_in": "r²SCAN", "before_relaxation": {"source": "a calculated one from the Alexandria database", "space_group": "C2/m", "cell": {"a": 20.07, "b": 4.938, "c": 10.52, "beta": 108.22}, "sites": [["Ba", "4i", 0.2222, 0, 0.3207], ["Ba", "4i", 0.4453, 0, 0.6655], ["Sr", "2a", 0, 0, 0], ["Sr", "4i", 0.1131, 0, 0.6795], ["Ca", "4i", 0.3308, 0, 0.0054]]}}, "notes_on_the_results": {"notes": ["The crystal's relaxation moved far from the starting structure.", "Another structure of this formula, one from Alexandria in space group C2/m too but with its atoms arranged differently, lies 15 meV per atom above the crystal.", "The magnetic order is undecided, since a rougher run with opposed spins, which are slight within the atomic spheres, ended near or below parallel spins and wasn't followed up. DFT often gives a metal weak moments that the real one lacks, so this one's may not be real."]}, "run_times": {"relaxation_and_ground_state": ["The learned potential PET-MAD, first guess at the structure, which DFT may not use (9 atoms): 14 s on 4 vCPUs (Intel Xeon).", "r²SCAN single point, 3 runs (9 atoms): from 17 s (80 k-points, light settings) to 62 s (24 k-points, spin-polarised) on 4 vCPUs (AMD EPYC), summing to 97 s.", "r²SCAN single point, 14 runs (spin-polarised, light settings): from 19 s to 4.8 min (both of those: 9 atoms, 80 k-points) on 16 vCPUs, summing to 19 min.", "r²SCAN relaxation, 7 runs: from 13 s (9 atoms, 200 k-points, 2 steps) to 7.2 min (18 atoms, 48 k-points, spin-polarised, 10 steps) on 16 vCPUs, summing to 17 min.", "r²SCAN single point (9 atoms, 80 k-points, spin-polarised, light settings): 2.1 min on 16 vCPUs (AMD EPYC).", "r²SCAN single point with band energies (9 atoms, 192 k-points, bands at 156 k-points, spin-polarised): 2.1 min on 16 vCPUs (Intel Xeon).", "Together these used 11 vCPU-hours."]}}